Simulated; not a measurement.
{"formula": "NiPt", "space_group": "R-3m", "property": "magnetocrystalline anisotropy and orbital moments", "method": {"name": "r²SCAN with spin–orbit coupling, in the projected form, by second variation, summed by tetrahedra", "program": "dft", "known_error": "On 20 ferromagnetic metals in our tests, given their measured structures and orders, it had the measured easy direction for 16 and the anisotropy constant within a factor of two for 10, but another order can reverse its sign. r²SCAN has no unique form for spins that can tilt. On 60 random magnets with small cells, in the DFT code but with smearing, older PAW data and coarser k-meshes, the spin–orbit part in its multicollinear form, which we trust less, differed from the projected form's by a median of 21%, and had the other sign for 6. In the projected form, second variation came within 10% of self-consistent runs for 56 of the 58 of those that had both."}, "notes": ["The anisotropy field is 2K/M, the magnetic hardness is √(K/μ₀M²), and the bound on the energy product is for a coercivity as large as that field.", "With so heavy an element, second variation can be a third off a self-consistent result.", "The anisotropy is for 0 K, and includes the dipolar energy. We haven't tested the orbital moments against measurements.", "The remaining notes are on the crystal's structure and ground state.", "r²SCAN can give a metal moments that are too large, or that the real one lacks, and can choose the wrong order."], "caution": "The crystal's structure or ground state is in some doubt; see the notes after the results.", "structure": {"cell": {"a": 2.702, "c": 12.707}, "sites": [["Ni", "3a", 0, 0, 0], ["Pt", "3b", 0, 0, 0.5]], "relaxed_in": "r²SCAN", "starting_structure": "a calculated one from the Materials Project"}, "values": {"anisotropy_constant_MJ_per_m3": 3.52, "anisotropy_energy_meV_per_magnetic_atom": 0.59, "easy_axis": "c", "direction_is_clear_of_the_k_point_error": true, "anisotropy_field_T": 18, "magnetic_hardness_parameter": 4.3, "bound_on_the_energy_product_kJ_per_m3": 48, "spin_magnetisation_T": 0.49, "orbital_moments_μB": {"spins along c": {"Ni": 0.05, "Pt": 0.028}, "spins along a": {"Ni": 0.025, "Pt": 0.06}}}, "measured": ["Measured on NiPt (disordered, Fm-3m): saturation moment per atom 0.25 μB (disordered, vibrating sample magnetometer).", "Measured on Ni0.5Pt0.5 (alloy, Fm-3m): saturation moment per atom 0.22 μB (average moment per atom)."], "ground_state": {"method": "r²SCAN", "program": "dft", "energy_above_hull_meV_per_atom": 20, "magnetic_order": "ferromagnetic"}, "notes_on_the_results": {"notes": ["Spin–orbit coupling is added to the collinear state by second variation. In r²SCAN the spin moments within atomic spheres are Ni 1.03, Pt 0.19 μB.", "The easy axis is c. Spins at right angles to it, along a, cost 0.59 meV per magnetic atom more, so K = 3.52 MJ/m³, to within about 0.23 from the k-points and how they are summed.", "In meV per magnetic atom, the energy along a less that along c is made of +0.56 from spin–orbit coupling in second variation with smearing, +0.04 from removing the smearing and −0.01 from the dipolar fields between the atoms (without a sample's shape). Half the change in each element's spin–orbit energy is Ni +0.18, Pt +0.38. That splits what two elements cause together equally between them, and would add up to the first part if second order were exact.", "Orbital moments are means over a site's atoms, projected on orthogonalised (Löwdin) atomic orbitals, in second variation, and positive where parallel to the atom's spin.", "The dipolar part is summed over the spin density of the run without spin–orbit coupling. It leaves out each atom's field on itself, taking an atom to be all the points that lie nearest to it.", "In its projected form, r²SCAN sees the spin density only along the direction that is being tested, so a tilt of the spins away from that direction has no exchange field.", "The finest k-mesh has 37,044 points. The directions' energies are summed on it by tetrahedra, which have no smearing but converge more slowly with the k-mesh. The density, the spin and orbital moments and the elements' shares have a Gaussian smearing of 0.1 eV. The PAW data and the cutoff, of 627 eV, are the defaults of the DFT code.", "The remaining notes are on the crystal's structure and ground state.", "The crystal lies 20 meV per atom above another structure of this formula, one from the Materials Project in space group P4/mmm."]}, "run_times": {"this_property": ["r²SCAN single point (2 atoms, 1,372 k-points, spin-polarised): 22 s on 4 vCPUs (Intel Xeon).", "NumPy and SciPy, dipolar sum over the spin density: 2 s on 4 vCPUs (Intel Xeon).", "r²SCAN single point with force-theorem magnetic anisotropy, continued from the converged state, 2 runs (2 atoms, 1,372 k-points, spin-polarised): 2.0 min (10,976-point k-mesh for the non-self-consistent bands) and 3.5 min (37,044-point k-mesh for the non-self-consistent bands) on 4 vCPUs (Intel Xeon).", "Together these used 24 vCPU-minutes."]}}